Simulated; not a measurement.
{"formula": "BiSe2", "space_group": "C2/m", "property": "spin–orbit splittings at the band edges", "method": {"name": "r²SCAN with spin–orbit coupling", "program": "dft", "known_error": "In our tests on 11 semiconductors with no atom heavier than tellurium, r²SCAN's split-off energies were typically 5% under the measured ones (in Carrier and Wei, arXiv:cond-mat/0403409), while its gaps are usually too narrow, and its spin splittings have had only one test against measurement (Sakano et al., arXiv:1205.3005)."}, "notes": ["The bands, and so the gap, were made self-consistent with spin–orbit coupling, with no atom moved.", "The crystal has an inversion, which with time reversal keeps every level twofold, so no band's spins are split.", "Coordinates of k are in the reciprocal axes of the conventional cell.", "The remaining notes are on the crystal's structure and ground state.", "The ground state's two gaps alone don't show whether spin–orbit coupling has inverted the bands.", "Without spin–orbit coupling, the gap in r²SCAN+rVV10 of a compound of Pb, Bi or Po can be far wider than the real one, as it is in PbTe and Bi₂Te₃.", "With spin–orbit coupling a gap in r²SCAN+rVV10 is usually too narrow, unless the bands are inverted, so it needn't be nearer the real one than the gap without."], "caution": "Some of these results are doubtful; see the notes after them.", "values": {"r²SCAN_gap_without_the_coupling_eV": 0.96, "r²SCAN_gap_with_the_coupling_eV": 0.49, "valence_top_at": "near k = (1, 0.26, −0.5)", "conduction_bottom_at": "Γ", "valence_spin_splitting_meV": 0, "valence_spin_splitting_coefficient_α_eV_Å": 0, "conduction_spin_splitting_meV": 0, "conduction_spin_splitting_coefficient_α_eV_Å": 0}, "structure": {"cell": {"a": 16.75, "b": 4.163, "c": 12.068, "beta": 127.48}, "sites": [["Bi", "4i", 0.1102, 0, 0.3941], ["Bi", "4i", 0.1988, 0, 0.0945], ["Se", "4i", 0.1551, 0, 0.8367], ["Se", "4i", 0.2895, 0, 0.6558], ["Se", "4i", 0.4152, 0, 0.4567], ["Se", "4i", 0.4635, 0, 0.0591]], "relaxed_in": "r²SCAN+rVV10", "starting_structure": "a calculated one from the Materials Project"}, "ground_state": {"method": "r²SCAN+rVV10", "program": "dft", "energy_above_hull_meV_per_atom": 15, "magnetic_order": "none"}, "notes_on_the_results": {"notes": ["In so narrow a gap the coupling may have inverted the bands, which this calculation doesn't check.", "Without the coupling, neither edge is a threefold level that lies clear of the other bands, so no split-off energy is given."]}, "run_times": {"this_property": ["r²SCAN single point, 2 runs (12 atoms): 10 s (36 k-points) and 33 s (120 k-points) on 4 vCPUs.", "r²SCAN single point with band energies (12 atoms, 36 k-points, bands at 74 k-points): 12 s on 16 vCPUs (AMD EPYC).", "r²SCAN single point with band energies, 4 runs (12 atoms, 36 k-points): from 17 s (bands at 42 k-points) to 40 s (bands at 45 k-points) on 4 vCPUs, summing to 1.9 min.", "r²SCAN+SOC single point with band energies (12 atoms, 36 k-points, with a search for the band edges): 11 min on 16 vCPUs (Intel Xeon).", "Together these used 3.2 vCPU-hours."]}}